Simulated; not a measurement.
{"formula": "PuCu2Si2", "space_group": "I4/mmm", "property": "a calculation that gave no result", "of": {"calculation": "a slab", "settings": {"faces": 3, "most_electrons": 2100, "hybrid_electrons": 1200, "states": true, "thickness": 12, "hybrid": false}, "face": "(1 0 1)", "cut": "2 of 2"}, "method": {"name": "a slab, for the crystal as relaxed in r²SCAN", "program": "dft"}, "notes": ["The remaining notes are on the crystal's structure and ground state.", "A partly filled 5f shell has several states in r²SCAN, and a calculation can end in one that is up to 0.1 eV per atom above the lowest, with another gap and another ranking of the magnetic orders. In our tests, r²SCAN's volumes for metals with moments on plutonium ran from 6% too small to 10% too large.", "The ground state's moments on plutonium are the spins alone, without the orbital moments that spin–orbit coupling brings. The real moments on plutonium, and their order, may be quite different, and in many such metals they vanish.", "DFT can miss strong correlation in the 5f bands of plutonium, so the real states at the Fermi level may be quite different.", "r²SCAN can give a metal moments that are too large, or that the real one lacks, and can choose the wrong order."], "caution": "The crystal's structure or ground state is in some doubt; see the notes after the results.", "structure": {"cell": {"a": 4.011, "c": 9.839}, "sites": [["Pu", "2a", 0, 0, 0], ["Cu", "4d", 0, 0.5, 0.25], ["Si", "4e", 0, 0, 0.3804]], "relaxed_in": "r²SCAN", "starting_structure": "a calculated one from the Materials Project"}, "ground_state": {"method": "r²SCAN", "program": "dft", "energy_above_hull_meV_per_atom": 0, "magnetic_order": "antiferromagnetic"}, "notes_on_the_results": {"notes": ["The slab of (1 0 1) gave no values. A run needed more time or memory than it was given.", "The remaining notes are on the crystal's structure and ground state.", "Spin–orbit coupling takes the ground state's density of states at the Fermi level from 0.34 to 0.51 per eV per atom. So large a change may come from a sharp peak, and is then unreliable."]}, "run_times": {"this_calculation": ["The learned potential PET-OMat, first guess at the structure, which DFT may not use (20 atoms): 7 s on 4 vCPUs (AMD EPYC).", "The learned potential PET-OMat, screening and relaxations of candidate slabs, 4 runs: from 57 s (at most 96 atoms, 1 face) to 3.1 min (at most 96 atoms, 7 faces) on 16 vCPUs (AMD EPYC), summing to 7.0 min.", "r²SCAN relaxation in a fixed cell, 2 runs (60 atoms, 25 k-points, spin-polarised, cell with vacuum, 5 steps): 51 to 55 min each on 16 vCPUs (Intel Xeon).", "r²SCAN relaxation in a fixed cell, 2 runs (spin-polarised, cell with vacuum): 2.1 h (60 atoms, 25 k-points, 4 steps) and 3.0 h (40 atoms, 35 k-points, 5 steps) on 32 vCPUs.", "r²SCAN single point, with its SCF unconverged, 6 runs (60 atoms, 49 k-points, spin-polarised, cell with vacuum): 30 min to 3.1 h each on 32 vCPUs, summing to 6.8 h.", "r²SCAN single point, with its SCF unconverged (40 atoms, 70 k-points, spin-polarised, cell with vacuum): 90 min on 16 vCPUs (Intel Xeon).", "r²SCAN single point, out of memory, 3 runs (60 atoms, 49 k-points, spin-polarised, cell with vacuum): 3 s each on 32 vCPUs (Intel Xeon), summing to 9 s.", "r²SCAN relaxation in a fixed cell, with its SCF unconverged, 2 runs (spin-polarised, cell with vacuum): 24 min (40 atoms, 35 k-points) and 59 min (60 atoms, 25 k-points) on 16 vCPUs (Intel Xeon).", "r²SCAN relaxation in a fixed cell, with its SCF unconverged, 2 runs (80 atoms, 20 k-points, spin-polarised, cell with vacuum): 73 to 94 min each on 32 vCPUs (Intel Xeon).", "r²SCAN single point (40 atoms, 70 k-points, spin-polarised, cell with vacuum): 93 min on 32 vCPUs (AMD EPYC).", "r²SCAN single point (20 atoms, 630 k-points, spin-polarised): 6.6 min on 16 vCPUs (AMD EPYC).", "r²SCAN relaxation in a fixed cell, out of memory (80 atoms, 20 k-points, spin-polarised, cell with vacuum): 5 s on 32 vCPUs (Intel Xeon).", "Together these used 596 vCPU-hours."]}}